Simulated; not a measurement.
{"material": "amorphous Ca₀.₇La₀.₃O₁.₁₅ on GaN", "family": "amorphous insulators on GaN and silicon carbide", "design": {"channel": "GaN", "host": "Ca", "guest": "La", "share": 0.3, "nitrogen": 0}, "what": "one periodic stack of amorphous Ca₀.₇La₀.₃O₁.₁₅ and GaN(0001), with two interfaces", "formula": "Ca37Ga120La16H18N120O70", "method": "Quenched from the melt with the learned potential PET-MAD, and partly relaxed in r²SCAN with the channel's inner planes held. The barriers use this stack's line-up, HSE06 edges for the channel, and dielectric-dependent PBE0 edges for the vibrating glass. The channel is two mirrored halves, whose backs are capped with hydrogen and face each other across a gap.", "check_against_measurements": {"summary": "Barriers for holes were compared with 18 photoemission values from three groups, mostly of simple oxides on GaN. A change of insulator within one group's values was 0.63 eV off, against 1.03 eV for predicting no change, but among the metal oxides alone it was hardly better than predicting no change. Barriers for electrons failed the same check (1.6 eV off, no better than no change), and oxynitrides, the interface's own dipole and the other properties are unchecked.", "properties": {"barrier for holes": {"bar": "missed, with an error in a change of 0.63 eV, where 0.5 was allowed and predicting no change gives 1.03", "least_change_taken_as_resolved": "0.65 eV"}}, "failed": {"barrier for electrons": "an error in a change of 1.63 eV, against a bar of 0.50 and 1.60 for predicting no change"}}, "known_limit": "Against 12 measured cases on GaN and SiC, ten of this method's conduction edges were within about 0.8 eV, as often high as low. MgO's was about 3 eV too low, and that of an oxide of Al and Ti 1.5 eV too high. So a change in the barrier for electrons between insulators was no better than predicting none.", "caveats": ["By our own rule, a cell is partly crystallised if its cations' strongest Bragg peak is over half a perfect crystal's. Glassy ones have 0.15 to 0.4 of it, and some lie between.", "The hybrid's gaps of these glasses can miss those of real films by about 2 eV either way. Silica's is 9.9 eV against a measured 8.9 (Afanas'ev and Stesmans, 2000), and MgO's barriers on GaN are 2.3 eV for holes and 0.1 for electrons, against a measured 1.2 and 2.8 (Supardan and colleagues, 2019)."], "quench_ps": 13.8, "partly_crystallised": false, "strongest_bragg_peak_of_the_cations": 0.252, "barriers_ev": {"electrons": 2.028, "holes": -0.435}, "r2scan_gap_at_one_k_point_ev": 0.948, "largest_force_left_ev_angstrom": 0.443, "structure_from_learned_potential": {"lattice_angstrom": [[9.567, 5.524, 0.0], [-9.567, 5.524, 0.0], [0.0, 0.0, 51.555]], "sites_fractional": [["Ga", 0.997, 0.4948, 0.5458], ["Ga", 0.1666, 0.8337, 0.535], ["Ga", 0.0005, 0.9977, 0.5457], ["Ga", 0.1669, 0.3274, 0.5479], ["Ga", 0.3308, 0.6677, 0.5477], ["Ga", 0.3321, 0.1669, 0.5461], ["Ga", 0.5063, 0.5045, 0.5472], ["Ga", 0.6663, 0.8365, 0.5458], ["Ga", 0.5009, 0.9978, 0.5369], ["Ga", 0.6687, 0.3343, 0.5441], ["Ga", 0.8427, 0.663, 0.5436], ["Ga", 0.8361, 0.1664, 0.5374], ["N", 0.1658, 0.6647, 0.532], ["N", 0.3362, 0.002, 0.5309], ["N", 0.1657, 0.163, 0.5323], ["N", 0.3339, 0.5017, 0.5346], ["N", 0.4974, 0.829, 0.5318], ["N", 0.4994, 0.3337, 0.5327], ["N", 0.6741, 0.6713, 0.5333], ["N", 0.8339, 0.9984, 0.5317], ["N", 0.6674, 0.1644, 0.5305], ["N", 0.8353, 0.4956, 0.5307], ["N", 0.001, 0.8351, 0.53], ["N", 0.0037, 0.3327, 0.5321], ["Ga", 0.1669, 0.6633, 0.4934], ["Ga", 0.3341, 0.003, 0.4919], ["Ga", 0.1663, 0.1667, 0.4947], ["Ga", 0.3337, 0.4995, 0.4957], ["Ga", 0.4995, 0.8297, 0.4934], ["Ga", 0.4996, 0.3343, 0.4947], ["Ga", 0.6669, 0.6662, 0.4948], ["Ga", 0.8335, 0.9977, 0.4934], ["Ga", 0.6676, 0.1687, 0.492], ["Ga", 0.834, 0.4998, 0.4936], ["Ga", 0.9972, 0.8336, 0.4924], ["Ga", 0.0034, 0.3354, 0.4936], ["N", 0.0, 0.5, 0.4814], ["N", 0.1667, 0.8333, 0.4814], ["N", 0.0, 0.0, 0.4814], ["N", 0.1667, 0.3333, 0.4814], ["N", 0.3333, 0.6667, 0.4814], ["N", 0.3333, 0.1667, 0.4814], ["N", 0.5, 0.5, 0.4814], ["N", 0.6667, 0.8333, 0.4814], ["N", 0.5, 0.0, 0.4814], ["N", 0.6667, 0.3333, 0.4814], ["N", 0.8333, 0.6667, 0.4814], ["N", 0.8333, 0.1667, 0.4814], ["Ga", 0.0, 0.5, 0.4435], ["Ga", 0.1667, 0.8333, 0.4435], ["Ga", 0.0, 0.0, 0.4435], ["Ga", 0.1667, 0.3333, 0.4435], ["Ga", 0.3333, 0.6667, 0.4435], ["Ga", 0.3333, 0.1667, 0.4435], ["Ga", 0.5, 0.5, 0.4435], ["Ga", 0.6667, 0.8333, 0.4435], ["Ga", 0.5, 0.0, 0.4435], ["Ga", 0.6667, 0.3333, 0.4435], ["Ga", 0.8333, 0.6667, 0.4435], ["Ga", 0.8333, 0.1667, 0.4435], ["N", 0.1667, 0.6667, 0.4311], ["N", 0.3333, 1.0, 0.4311], ["N", 0.1667, 0.1667, 0.4311], ["N", 0.3333, 0.5, 0.4311], ["N", 0.5, 0.8333, 0.4311], ["N", 0.5, 0.3333, 0.4311], ["N", 0.6667, 0.6667, 0.4311], ["N", 0.8333, 1.0, 0.4311], ["N", 0.6667, 0.1667, 0.4311], ["N", 0.8333, 0.5, 0.4311], ["N", 0.0, 0.8333, 0.4311], ["N", 1.0, 0.3333, 0.4311], ["Ga", 0.1667, 0.6667, 0.3931], ["Ga", 0.3333, 1.0, 0.3931], ["Ga", 0.1667, 0.1667, 0.3931], ["Ga", 0.3333, 0.5, 0.3931], ["Ga", 0.5, 0.8333, 0.3931], ["Ga", 0.5, 0.3333, 0.3931], ["Ga", 0.6667, 0.6667, 0.3931], ["Ga", 0.8333, 1.0, 0.3931], ["Ga", 0.6667, 0.1667, 0.3931], ["Ga", 0.8333, 0.5, 0.3931], ["Ga", 0.0, 0.8333, 0.3931], ["Ga", 1.0, 0.3333, 0.3931], ["N", 0.0, 0.5, 0.3807], ["N", 0.1667, 0.8333, 0.3807], ["N", 0.0, 0.0, 0.3807], ["N", 0.1667, 0.3333, 0.3807], ["N", 0.3333, 0.6667, 0.3807], ["N", 0.3333, 0.1667, 0.3807], ["N", 0.5, 0.5, 0.3807], ["N", 0.6667, 0.8333, 0.3807], ["N", 0.5, 0.0, 0.3807], ["N", 0.6667, 0.3333, 0.3807], ["N", 0.8333, 0.6667, 0.3807], ["N", 0.8333, 0.1667, 0.3807], ["Ga", 0.0, 0.5, 0.3427], ["Ga", 0.1667, 0.8333, 0.3427], ["Ga", 0.0, 0.0, 0.3427], ["Ga", 0.1667, 0.3333, 0.3427], ["Ga", 0.3333, 0.6667, 0.3427], ["Ga", 0.3333, 0.1667, 0.3427], ["Ga", 0.5, 0.5, 0.3427], ["Ga", 0.6667, 0.8333, 0.3427], ["Ga", 0.5, 0.0, 0.3427], ["Ga", 0.6667, 0.3333, 0.3427], ["Ga", 0.8333, 0.6667, 0.3427], ["Ga", 0.8333, 0.1667, 0.3427], ["N", 0.1667, 0.6667, 0.3303], ["N", 0.3333, 1.0, 0.3303], ["N", 0.1667, 0.1667, 0.3303], ["N", 0.3333, 0.5, 0.3303], ["N", 0.5, 0.8333, 0.3303], ["N", 0.5, 0.3333, 0.3303], ["N", 0.6667, 0.6667, 0.3303], ["N", 0.8333, 1.0, 0.3303], ["N", 0.6667, 0.1667, 0.3303], ["N", 0.8333, 0.5, 0.3303], ["N", 0.0, 0.8333, 0.3303], ["N", 1.0, 0.3333, 0.3303], ["H", 0.3333, 1.0, 0.3105], ["H", 0.1667, 0.1667, 0.3105], ["H", 0.3333, 0.5, 0.3105], ["H", 0.5, 0.8333, 0.3105], ["H", 0.6667, 0.6667, 0.3105], ["H", 0.6667, 0.1667, 0.3105], ["H", 0.8333, 0.5, 0.3105], ["H", 0.0, 0.8333, 0.3105], ["H", 1.0, 0.3333, 0.3105], ["Ga", 0.0051, 0.4935, 0.9989], ["Ga", 0.1677, 0.8348, 0.9969], ["Ga", 0.9943, 0.0008, 0.9972], ["Ga", 0.1745, 0.3311, 0.9979], ["Ga", 0.3308, 0.6654, 0.0083], ["Ga", 0.3381, 0.1628, 0.9962], ["Ga", 0.5049, 0.5027, 0.0071], ["Ga", 0.6623, 0.8226, 0.999], ["Ga", 0.4978, 0.987, 0.9973], ["Ga", 0.6721, 0.334, 0.0081], ["Ga", 0.8404, 0.6642, 0.0003], ["Ga", 0.8328, 0.1705, 0.9985], ["N", 0.1645, 0.6669, 0.0127], ["N", 0.3374, 0.9982, 0.0108], ["N", 0.1718, 0.1636, 0.0105], ["N", 0.3358, 0.4991, 0.0133], ["N", 0.5009, 0.8286, 0.0134], ["N", 0.5011, 0.3325, 0.0121], ["N", 0.6731, 0.6645, 0.0137], ["N", 0.8256, 0.9974, 0.0112], ["N", 0.6611, 0.161, 0.0124], ["N", 0.8413, 0.4971, 0.0137], ["N", 0.002, 0.8366, 0.0114], ["N", 0.0064, 0.3282, 0.0121], ["Ga", 0.1637, 0.6675, 0.051], ["Ga", 0.3337, 0.9994, 0.049], ["Ga", 0.1668, 0.1652, 0.049], ["Ga", 0.3313, 0.4977, 0.0522], ["Ga", 0.5027, 0.8356, 0.0513], ["Ga", 0.4977, 0.3306, 0.0517], ["Ga", 0.6699, 0.6692, 0.0515], ["Ga", 0.8335, 0.0002, 0.0493], ["Ga", 0.6662, 0.1629, 0.0509], ["Ga", 0.8366, 0.5021, 0.0516], ["Ga", 0.0016, 0.8356, 0.0494], ["Ga", 0.0007, 0.3322, 0.0498], ["N", 0.0, 0.5, 0.0628], ["N", 0.1667, 0.8333, 0.0628], ["N", 0.0, 0.0, 0.0628], ["N", 0.1667, 0.3333, 0.0628], ["N", 0.3333, 0.6667, 0.0628], ["N", 0.3333, 0.1667, 0.0628], ["N", 0.5, 0.5, 0.0628], ["N", 0.6667, 0.8333, 0.0628], ["N", 0.5, 0.0, 0.0628], ["N", 0.6667, 0.3333, 0.0628], ["N", 0.8333, 0.6667, 0.0628], ["N", 0.8333, 0.1667, 0.0628], ["Ga", 0.0, 0.5, 0.1008], ["Ga", 0.1667, 0.8333, 0.1008], ["Ga", 0.0, 0.0, 0.1008], ["Ga", 0.1667, 0.3333, 0.1008], ["Ga", 0.3333, 0.6667, 0.1008], ["Ga", 0.3333, 0.1667, 0.1008], ["Ga", 0.5, 0.5, 0.1008], ["Ga", 0.6667, 0.8333, 0.1008], ["Ga", 0.5, 0.0, 0.1008], ["Ga", 0.6667, 0.3333, 0.1008], ["Ga", 0.8333, 0.6667, 0.1008], ["Ga", 0.8333, 0.1667, 0.1008], ["N", 0.1667, 0.6667, 0.1132], ["N", 0.3333, 1.0, 0.1132], ["N", 0.1667, 0.1667, 0.1132], ["N", 0.3333, 0.5, 0.1132], ["N", 0.5, 0.8333, 0.1132], ["N", 0.5, 0.3333, 0.1132], ["N", 0.6667, 0.6667, 0.1132], ["N", 0.8333, 1.0, 0.1132], ["N", 0.6667, 0.1667, 0.1132], ["N", 0.8333, 0.5, 0.1132], ["N", 0.0, 0.8333, 0.1132], ["N", 1.0, 0.3333, 0.1132], ["Ga", 0.1667, 0.6667, 0.1511], ["Ga", 0.3333, 1.0, 0.1511], ["Ga", 0.1667, 0.1667, 0.1511], ["Ga", 0.3333, 0.5, 0.1511], ["Ga", 0.5, 0.8333, 0.1511], ["Ga", 0.5, 0.3333, 0.1511], ["Ga", 0.6667, 0.6667, 0.1511], ["Ga", 0.8333, 1.0, 0.1511], ["Ga", 0.6667, 0.1667, 0.1511], ["Ga", 0.8333, 0.5, 0.1511], ["Ga", 0.0, 0.8333, 0.1511], ["Ga", 1.0, 0.3333, 0.1511], ["N", 0.0, 0.5, 0.1635], ["N", 0.1667, 0.8333, 0.1635], ["N", 0.0, 0.0, 0.1635], ["N", 0.1667, 0.3333, 0.1635], ["N", 0.3333, 0.6667, 0.1635], ["N", 0.3333, 0.1667, 0.1635], ["N", 0.5, 0.5, 0.1635], ["N", 0.6667, 0.8333, 0.1635], ["N", 0.5, 0.0, 0.1635], ["N", 0.6667, 0.3333, 0.1635], ["N", 0.8333, 0.6667, 0.1635], ["N", 0.8333, 0.1667, 0.1635], ["Ga", 0.0, 0.5, 0.2015], ["Ga", 0.1667, 0.8333, 0.2015], ["Ga", 0.0, 0.0, 0.2015], ["Ga", 0.1667, 0.3333, 0.2015], ["Ga", 0.3333, 0.6667, 0.2015], ["Ga", 0.3333, 0.1667, 0.2015], ["Ga", 0.5, 0.5, 0.2015], ["Ga", 0.6667, 0.8333, 0.2015], ["Ga", 0.5, 0.0, 0.2015], ["Ga", 0.6667, 0.3333, 0.2015], ["Ga", 0.8333, 0.6667, 0.2015], ["Ga", 0.8333, 0.1667, 0.2015], ["N", 0.1667, 0.6667, 0.2139], ["N", 0.3333, 1.0, 0.2139], ["N", 0.1667, 0.1667, 0.2139], ["N", 0.3333, 0.5, 0.2139], ["N", 0.5, 0.8333, 0.2139], ["N", 0.5, 0.3333, 0.2139], ["N", 0.6667, 0.6667, 0.2139], ["N", 0.8333, 1.0, 0.2139], ["N", 0.6667, 0.1667, 0.2139], ["N", 0.8333, 0.5, 0.2139], ["N", 0.0, 0.8333, 0.2139], ["N", 1.0, 0.3333, 0.2139], ["H", 0.3333, 1.0, 0.2337], ["H", 0.1667, 0.1667, 0.2337], ["H", 0.3333, 0.5, 0.2337], ["H", 0.5, 0.8333, 0.2337], ["H", 0.6667, 0.6667, 0.2337], ["H", 0.6667, 0.1667, 0.2337], ["H", 0.8333, 0.5, 0.2337], ["H", 0.0, 0.8333, 0.2337], ["H", 1.0, 0.3333, 0.2337], ["La", 0.2086, 0.2099, 0.8621], ["O", 0.0067, 0.4772, 0.8019], ["O", 0.8822, 0.8474, 0.6368], ["Ca", 0.6846, 0.6096, 0.7211], ["Ca", 0.8371, 0.4882, 0.8298], ["Ca", 0.8669, 0.3473, 0.7696], ["O", 0.9781, 0.6021, 0.6303], ["O", 0.7629, 0.4443, 0.7422], ["Ca", 0.0006, 0.8645, 0.7513], ["O", 0.5197, 0.984, 0.7033], ["O", 0.6921, 0.8443, 0.8017], ["O", 0.1334, 0.7254, 0.847], ["Ca", 0.4212, 0.7686, 0.6725], ["Ca", 0.8171, 0.3465, 0.8959], ["O", 0.724, 0.2819, 0.8535], ["O", 0.4538, 0.6458, 0.84], ["O", 0.0201, 0.497, 0.5804], ["Ca", 0.33, 0.8469, 0.7311], ["La", 0.5662, 0.6429, 0.8764], ["O", 0.6315, 0.7705, 0.9651], ["O", 0.6377, 0.387, 0.8058], ["La", 0.9659, 0.7087, 0.8772], ["O", 0.5844, 0.1694, 0.9063], ["O", 0.0583, 0.4123, 0.7395], ["Ca", 0.7182, 0.4258, 0.6687], ["O", 0.3718, 0.85, 0.8011], ["O", 0.036, 0.4931, 0.9649], ["Ca", 0.6213, 0.9881, 0.8889], ["Ca", 0.8377, 0.3957, 0.6081], ["Ca", 0.6472, 0.89, 0.7225], ["O", 0.8196, 0.0127, 0.6901], ["La", 0.9919, 0.547, 0.7154], ["O", 0.3249, 0.1331, 0.5805], ["Ca", 0.0119, 0.642, 0.9408], ["O", 0.8331, 0.6249, 0.9667], ["O", 0.3806, 0.1827, 0.9612], ["Ca", 0.1372, 0.7166, 0.7901], ["Ca", 0.4355, 0.1101, 0.6504], ["Ca", 0.7085, 0.1024, 0.6708], ["O", 0.204, 0.9349, 0.6306], ["O", 0.5239, 0.9655, 0.9628], ["O", 0.1692, 0.8351, 0.9619], ["Ca", 0.7553, 0.9896, 0.9469], ["La", 0.312, 0.5268, 0.726], ["Ca", 0.9927, 0.1934, 0.7163], ["O", 0.07, 0.8872, 0.7953], ["O", 0.3795, 0.4579, 0.7884], ["O", 0.8145, 0.2007, 0.9642], ["O", 0.1397, 0.3561, 0.8462], ["La", 0.6233, 0.211, 0.7228], ["O", 0.3233, 0.6984, 0.5826], ["O", 0.4297, 0.6373, 0.6376], ["La", 0.8299, 0.0199, 0.7754], ["Ca", 0.7647, 0.8091, 0.6737], ["La", 0.7762, 0.7549, 0.5996], ["O", 0.0205, 0.1542, 0.804], ["O", 0.1041, 0.7362, 0.7457], ["Ca", 0.8848, 0.8755, 0.8279], ["O", 0.1646, 0.5447, 0.9152], ["O", 0.4475, 0.3929, 0.8682], ["O", 0.442, 0.7457, 0.7464], ["O", 0.5302, 0.5195, 0.5825], ["La", 0.1514, 0.1049, 0.6102], ["Ca", 0.1605, 0.3926, 0.802], ["O", 0.1692, 0.1829, 0.9088], ["Ca", 0.4993, 0.828, 0.6114], ["Ca", 0.534, 0.1481, 0.7993], ["Ca", 0.5534, 0.4073, 0.7674], ["Ca", 0.4724, 0.7025, 0.7869], ["O", 0.7091, 0.851, 0.9096], ["O", 0.9732, 0.0199, 0.9624], ["O", 0.525, 0.9624, 0.6452], ["O", 0.432, 0.7512, 0.8925], ["O", 0.2234, 0.3314, 0.6966], ["O", 0.8204, 0.5386, 0.911], ["Ca", 0.3214, 0.2274, 0.72], ["Ca", 0.2564, 0.9322, 0.832], ["O", 0.4968, 0.2659, 0.6871], ["La", 0.8814, 0.217, 0.8378], ["O", 0.9703, 0.4791, 0.8669], ["O", 0.3387, 0.3049, 0.6295], ["O", 0.8105, 0.322, 0.6912], ["O", 0.6805, 0.3121, 0.5778], ["Ca", 0.4918, 0.4516, 0.8244], ["O", 0.4678, 0.4468, 0.732], ["O", 0.7809, 0.8145, 0.7439], ["O", 0.466, 0.999, 0.8535], ["O", 0.9758, 0.9575, 0.58], ["O", 0.7765, 0.658, 0.8503], ["O", 0.9749, 0.8323, 0.9149], ["O", 0.894, 0.6667, 0.5776], ["O", 0.7443, 0.1535, 0.8001], ["Ca", 0.9238, 0.9991, 0.8936], ["O", 0.2313, 0.6677, 0.7007], ["O", 0.6407, 0.2987, 0.6337], ["O", 0.4507, 0.1739, 0.7575], ["O", 0.7744, 0.1302, 0.7428], ["O", 0.8476, 0.6543, 0.6877], ["O", 0.6594, 0.8586, 0.5807], ["Ca", 0.3539, 0.3302, 0.9332], ["La", 0.5124, 0.2105, 0.8668], ["Ca", 0.1381, 0.9986, 0.9401], ["Ca", 0.2005, 0.1225, 0.787], ["Ca", 0.5821, 0.1725, 0.9482], ["La", 0.0356, 0.3197, 0.9376], ["O", 0.164, 0.2989, 0.5824], ["Ca", 0.0207, 0.7786, 0.6561], ["La", 0.3863, 0.686, 0.933], ["O", 0.0543, 0.9661, 0.8595], ["La", 0.207, 0.5847, 0.8657], ["La", 0.7366, 0.6778, 0.9333], ["O", 0.2285, 0.3654, 0.9638], ["O", 0.5517, 0.6806, 0.6935], ["O", 0.1055, 0.1001, 0.7448], ["Ca", 0.3319, 0.4876, 0.6039], ["Ca", 0.5542, 0.8875, 0.8305], ["O", 0.3428, 0.1725, 0.8261], ["Ca", 0.5123, 0.3186, 0.6007], ["Ca", 0.3933, 0.4351, 0.6664], ["O", 0.772, 0.9933, 0.8554], ["O", 0.8605, 0.1634, 0.9088], ["La", 0.1159, 0.7193, 0.5984], ["O", 0.4845, 0.5539, 0.9215]]}, "structure_after_r2scan": {"lattice_angstrom": [[9.567, 5.524, 0.0], [-9.567, 5.524, 0.0], [0.0, 0.0, 51.555]], "sites_fractional": [["Ga", 0.9946, 0.4938, 0.5466], ["Ga", 0.1648, 0.832, 0.5359], ["Ga", 0.9989, 0.9971, 0.5457], ["Ga", 0.1639, 0.3256, 0.548], ["Ga", 0.328, 0.6675, 0.5472], ["Ga", 0.3287, 0.1644, 0.5466], ["Ga", 0.5038, 0.5014, 0.5477], ["Ga", 0.6647, 0.8342, 0.5455], ["Ga", 0.4996, 0.9968, 0.538], ["Ga", 0.6657, 0.3331, 0.5449], ["Ga", 0.8404, 0.6627, 0.5436], ["Ga", 0.8346, 0.1655, 0.5383], ["N", 0.162, 0.6624, 0.5316], ["N", 0.3345, 0.0002, 0.5311], ["N", 0.164, 0.1622, 0.5321], ["N", 0.3323, 0.5007, 0.5346], ["N", 0.4964, 0.8288, 0.5315], ["N", 0.4966, 0.3312, 0.5328], ["N", 0.6713, 0.6687, 0.5331], ["N", 0.8322, 0.9978, 0.5316], ["N", 0.666, 0.1638, 0.5309], ["N", 0.8327, 0.494, 0.531], ["N", 0.0002, 0.8346, 0.53], ["N", 0.0016, 0.3323, 0.5322], ["Ga", 0.1662, 0.6633, 0.4936], ["Ga", 0.3339, 0.0027, 0.4925], ["Ga", 0.1663, 0.1667, 0.4949], ["Ga", 0.3335, 0.4994, 0.496], ["Ga", 0.4994, 0.8303, 0.4936], ["Ga", 0.4992, 0.334, 0.4951], ["Ga", 0.6665, 0.6657, 0.4951], ["Ga", 0.8334, 0.998, 0.4937], ["Ga", 0.6672, 0.1685, 0.4926], ["Ga", 0.8337, 0.4994, 0.494], ["Ga", 0.9975, 0.8337, 0.4928], ["Ga", 0.003, 0.3354, 0.4941], ["N", 0.0, 0.5, 0.4814], ["N", 0.1667, 0.8333, 0.4814], ["N", 0.0, 0.0, 0.4814], ["N", 0.1667, 0.3333, 0.4814], ["N", 0.3333, 0.6667, 0.4814], ["N", 0.3333, 0.1667, 0.4814], ["N", 0.5, 0.5, 0.4814], ["N", 0.6667, 0.8333, 0.4814], ["N", 0.5, 0.0, 0.4814], ["N", 0.6667, 0.3333, 0.4814], ["N", 0.8333, 0.6667, 0.4814], ["N", 0.8333, 0.1667, 0.4814], ["Ga", 0.0, 0.5, 0.4435], ["Ga", 0.1667, 0.8333, 0.4435], ["Ga", 0.0, 0.0, 0.4435], ["Ga", 0.1667, 0.3333, 0.4435], ["Ga", 0.3333, 0.6667, 0.4435], ["Ga", 0.3333, 0.1667, 0.4435], ["Ga", 0.5, 0.5, 0.4435], ["Ga", 0.6667, 0.8333, 0.4435], ["Ga", 0.5, 0.0, 0.4435], ["Ga", 0.6667, 0.3333, 0.4435], ["Ga", 0.8333, 0.6667, 0.4435], ["Ga", 0.8333, 0.1667, 0.4435], ["N", 0.1667, 0.6667, 0.4311], ["N", 0.3333, 1.0, 0.4311], ["N", 0.1667, 0.1667, 0.4311], ["N", 0.3333, 0.5, 0.4311], ["N", 0.5, 0.8333, 0.4311], ["N", 0.5, 0.3333, 0.4311], ["N", 0.6667, 0.6667, 0.4311], ["N", 0.8333, 1.0, 0.4311], ["N", 0.6667, 0.1667, 0.4311], ["N", 0.8333, 0.5, 0.4311], ["N", 0.0, 0.8333, 0.4311], ["N", 1.0, 0.3333, 0.4311], ["Ga", 0.1667, 0.6667, 0.3931], ["Ga", 0.3333, 1.0, 0.3931], ["Ga", 0.1667, 0.1667, 0.3931], ["Ga", 0.3333, 0.5, 0.3931], ["Ga", 0.5, 0.8333, 0.3931], ["Ga", 0.5, 0.3333, 0.3931], ["Ga", 0.6667, 0.6667, 0.3931], ["Ga", 0.8333, 1.0, 0.3931], ["Ga", 0.6667, 0.1667, 0.3931], ["Ga", 0.8333, 0.5, 0.3931], ["Ga", 0.0, 0.8333, 0.3931], ["Ga", 1.0, 0.3333, 0.3931], ["N", 0.0, 0.5, 0.3807], ["N", 0.1667, 0.8333, 0.3807], ["N", 0.0, 0.0, 0.3807], ["N", 0.1667, 0.3333, 0.3807], ["N", 0.3333, 0.6667, 0.3807], ["N", 0.3333, 0.1667, 0.3807], ["N", 0.5, 0.5, 0.3807], ["N", 0.6667, 0.8333, 0.3807], ["N", 0.5, 0.0, 0.3807], ["N", 0.6667, 0.3333, 0.3807], ["N", 0.8333, 0.6667, 0.3807], ["N", 0.8333, 0.1667, 0.3807], ["Ga", 0.0, 0.5, 0.3427], ["Ga", 0.1667, 0.8333, 0.3427], ["Ga", 0.0, 0.0, 0.3427], ["Ga", 0.1667, 0.3333, 0.3427], ["Ga", 0.3333, 0.6667, 0.3427], ["Ga", 0.3333, 0.1667, 0.3427], ["Ga", 0.5, 0.5, 0.3427], ["Ga", 0.6667, 0.8333, 0.3427], ["Ga", 0.5, 0.0, 0.3427], ["Ga", 0.6667, 0.3333, 0.3427], ["Ga", 0.8333, 0.6667, 0.3427], ["Ga", 0.8333, 0.1667, 0.3427], ["N", 0.1667, 0.6667, 0.3303], ["N", 0.3333, 1.0, 0.3303], ["N", 0.1667, 0.1667, 0.3303], ["N", 0.3333, 0.5, 0.3303], ["N", 0.5, 0.8333, 0.3303], ["N", 0.5, 0.3333, 0.3303], ["N", 0.6667, 0.6667, 0.3303], ["N", 0.8333, 1.0, 0.3303], ["N", 0.6667, 0.1667, 0.3303], ["N", 0.8333, 0.5, 0.3303], ["N", 0.0, 0.8333, 0.3303], ["N", 1.0, 0.3333, 0.3303], ["H", 0.3333, 1.0, 0.3105], ["H", 0.1667, 0.1667, 0.3105], ["H", 0.3333, 0.5, 0.3105], ["H", 0.5, 0.8333, 0.3105], ["H", 0.6667, 0.6667, 0.3105], ["H", 0.6667, 0.1667, 0.3105], ["H", 0.8333, 0.5, 0.3105], ["H", 0.0, 0.8333, 0.3105], ["H", 1.0, 0.3333, 0.3105], ["Ga", 0.0039, 0.4975, 0.9984], ["Ga", 0.1655, 0.8392, 0.9967], ["Ga", 0.9913, 0.0029, 0.9976], ["Ga", 0.172, 0.3329, 0.9973], ["Ga", 0.3308, 0.6681, 0.0067], ["Ga", 0.3367, 0.1669, 0.9958], ["Ga", 0.5044, 0.5061, 0.0056], ["Ga", 0.6609, 0.8256, 0.9997], ["Ga", 0.4971, 0.9922, 0.9972], ["Ga", 0.6721, 0.3372, 0.007], ["Ga", 0.8381, 0.6666, 1.0], ["Ga", 0.8328, 0.1751, 0.9988], ["N", 0.1653, 0.6709, 0.0123], ["N", 0.3361, 0.0022, 0.0108], ["N", 0.1703, 0.1662, 0.0106], ["N", 0.3349, 0.5015, 0.013], ["N", 0.4988, 0.8324, 0.0135], ["N", 0.5009, 0.3358, 0.012], ["N", 0.6717, 0.667, 0.0139], ["N", 0.824, 0.0009, 0.0118], ["N", 0.6604, 0.1641, 0.0127], ["N", 0.8405, 0.5001, 0.0136], ["N", 0.9994, 0.8385, 0.0117], ["N", 0.0065, 0.3328, 0.0121], ["Ga", 0.1641, 0.668, 0.0503], ["Ga", 0.3336, 0.0, 0.0486], ["Ga", 0.1667, 0.1656, 0.0487], ["Ga", 0.3313, 0.4983, 0.0515], ["Ga", 0.5018, 0.8356, 0.051], ["Ga", 0.4977, 0.3312, 0.0511], ["Ga", 0.6694, 0.6688, 0.0512], ["Ga", 0.8331, 0.0007, 0.0494], ["Ga", 0.6658, 0.1636, 0.0506], ["Ga", 0.8364, 0.5021, 0.0511], ["Ga", 0.001, 0.8356, 0.0492], ["Ga", 0.0008, 0.3328, 0.0495], ["N", 0.0, 0.5, 0.0628], ["N", 0.1667, 0.8333, 0.0628], ["N", 0.0, 0.0, 0.0628], ["N", 0.1667, 0.3333, 0.0628], ["N", 0.3333, 0.6667, 0.0628], ["N", 0.3333, 0.1667, 0.0628], ["N", 0.5, 0.5, 0.0628], ["N", 0.6667, 0.8333, 0.0628], ["N", 0.5, 0.0, 0.0628], ["N", 0.6667, 0.3333, 0.0628], ["N", 0.8333, 0.6667, 0.0628], ["N", 0.8333, 0.1667, 0.0628], ["Ga", 0.0, 0.5, 0.1008], ["Ga", 0.1667, 0.8333, 0.1008], ["Ga", 0.0, 0.0, 0.1008], ["Ga", 0.1667, 0.3333, 0.1008], ["Ga", 0.3333, 0.6667, 0.1008], ["Ga", 0.3333, 0.1667, 0.1008], ["Ga", 0.5, 0.5, 0.1008], ["Ga", 0.6667, 0.8333, 0.1008], ["Ga", 0.5, 0.0, 0.1008], ["Ga", 0.6667, 0.3333, 0.1008], ["Ga", 0.8333, 0.6667, 0.1008], ["Ga", 0.8333, 0.1667, 0.1008], ["N", 0.1667, 0.6667, 0.1132], ["N", 0.3333, 1.0, 0.1132], ["N", 0.1667, 0.1667, 0.1132], ["N", 0.3333, 0.5, 0.1132], ["N", 0.5, 0.8333, 0.1132], ["N", 0.5, 0.3333, 0.1132], ["N", 0.6667, 0.6667, 0.1132], ["N", 0.8333, 1.0, 0.1132], ["N", 0.6667, 0.1667, 0.1132], ["N", 0.8333, 0.5, 0.1132], ["N", 0.0, 0.8333, 0.1132], ["N", 1.0, 0.3333, 0.1132], ["Ga", 0.1667, 0.6667, 0.1511], ["Ga", 0.3333, 1.0, 0.1511], ["Ga", 0.1667, 0.1667, 0.1511], ["Ga", 0.3333, 0.5, 0.1511], ["Ga", 0.5, 0.8333, 0.1511], ["Ga", 0.5, 0.3333, 0.1511], ["Ga", 0.6667, 0.6667, 0.1511], ["Ga", 0.8333, 1.0, 0.1511], ["Ga", 0.6667, 0.1667, 0.1511], ["Ga", 0.8333, 0.5, 0.1511], ["Ga", 0.0, 0.8333, 0.1511], ["Ga", 1.0, 0.3333, 0.1511], ["N", 0.0, 0.5, 0.1635], ["N", 0.1667, 0.8333, 0.1635], ["N", 0.0, 0.0, 0.1635], ["N", 0.1667, 0.3333, 0.1635], ["N", 0.3333, 0.6667, 0.1635], ["N", 0.3333, 0.1667, 0.1635], ["N", 0.5, 0.5, 0.1635], ["N", 0.6667, 0.8333, 0.1635], ["N", 0.5, 0.0, 0.1635], ["N", 0.6667, 0.3333, 0.1635], ["N", 0.8333, 0.6667, 0.1635], ["N", 0.8333, 0.1667, 0.1635], ["Ga", 0.0, 0.5, 0.2015], ["Ga", 0.1667, 0.8333, 0.2015], ["Ga", 0.0, 0.0, 0.2015], ["Ga", 0.1667, 0.3333, 0.2015], ["Ga", 0.3333, 0.6667, 0.2015], ["Ga", 0.3333, 0.1667, 0.2015], ["Ga", 0.5, 0.5, 0.2015], ["Ga", 0.6667, 0.8333, 0.2015], ["Ga", 0.5, 0.0, 0.2015], ["Ga", 0.6667, 0.3333, 0.2015], ["Ga", 0.8333, 0.6667, 0.2015], ["Ga", 0.8333, 0.1667, 0.2015], ["N", 0.1667, 0.6667, 0.2139], ["N", 0.3333, 1.0, 0.2139], ["N", 0.1667, 0.1667, 0.2139], ["N", 0.3333, 0.5, 0.2139], ["N", 0.5, 0.8333, 0.2139], ["N", 0.5, 0.3333, 0.2139], ["N", 0.6667, 0.6667, 0.2139], ["N", 0.8333, 1.0, 0.2139], ["N", 0.6667, 0.1667, 0.2139], ["N", 0.8333, 0.5, 0.2139], ["N", 0.0, 0.8333, 0.2139], ["N", 1.0, 0.3333, 0.2139], ["H", 0.3333, 1.0, 0.2337], ["H", 0.1667, 0.1667, 0.2337], ["H", 0.3333, 0.5, 0.2337], ["H", 0.5, 0.8333, 0.2337], ["H", 0.6667, 0.6667, 0.2337], ["H", 0.6667, 0.1667, 0.2337], ["H", 0.8333, 0.5, 0.2337], ["H", 0.0, 0.8333, 0.2337], ["H", 1.0, 0.3333, 0.2337], ["La", 0.1754, 0.2213, 0.8606], ["O", 0.9722, 0.5021, 0.7996], ["O", 0.8859, 0.8692, 0.6358], ["Ca", 0.6515, 0.6264, 0.7188], ["Ca", 0.7997, 0.5036, 0.8284], ["Ca", 0.836, 0.3679, 0.7675], ["O", 0.9484, 0.6025, 0.6299], ["O", 0.7297, 0.4611, 0.7402], ["Ca", 0.9646, 0.8798, 0.7499], ["O", 0.4775, 0.0084, 0.6964], ["O", 0.6526, 0.8634, 0.8007], ["O", 0.1667, 0.7882, 0.8584], ["Ca", 0.3966, 0.7651, 0.6689], ["Ca", 0.8036, 0.3705, 0.8931], ["O", 0.702, 0.3047, 0.8532], ["O", 0.4188, 0.6356, 0.8407], ["O", 0.0103, 0.4929, 0.5813], ["Ca", 0.2916, 0.8592, 0.7238], ["La", 0.5495, 0.643, 0.8742], ["O", 0.6202, 0.7729, 0.9663], ["O", 0.5995, 0.4043, 0.8049], ["La", 0.9573, 0.7368, 0.8762], ["O", 0.564, 0.1727, 0.905], ["O", 0.0267, 0.431, 0.7382], ["Ca", 0.6853, 0.4324, 0.6672], ["O", 0.3178, 0.8149, 0.8005], ["O", 0.0334, 0.5054, 0.9645], ["Ca", 0.6216, 0.005, 0.8899], ["Ca", 0.8264, 0.3907, 0.6093], ["Ca", 0.6142, 0.9076, 0.7189], ["O", 0.7946, 0.032, 0.6872], ["La", 0.9546, 0.5581, 0.7125], ["O", 0.3147, 0.1242, 0.5806], ["Ca", 0.0046, 0.6515, 0.94], ["O", 0.8195, 0.6234, 0.9666], ["O", 0.3795, 0.195, 0.961], ["Ca", 0.104, 0.7229, 0.7823], ["Ca", 0.4106, 0.0883, 0.655], ["Ca", 0.6904, 0.1256, 0.6665], ["O", 0.1899, 0.9276, 0.6316], ["O", 0.518, 0.9732, 0.9626], ["O", 0.1571, 0.8469, 0.9622], ["Ca", 0.7443, 0.9962, 0.9485], ["La", 0.2744, 0.5378, 0.7243], ["Ca", 0.9565, 0.2073, 0.7146], ["O", 0.0469, 0.8961, 0.7932], ["O", 0.3362, 0.4675, 0.786], ["O", 0.8115, 0.21, 0.9651], ["O", 0.0978, 0.3632, 0.8451], ["La", 0.589, 0.2251, 0.7213], ["O", 0.3156, 0.7071, 0.5811], ["O", 0.4165, 0.639, 0.6351], ["La", 0.7917, 0.0355, 0.7733], ["Ca", 0.7487, 0.8311, 0.6715], ["La", 0.7741, 0.755, 0.6006], ["O", 0.9814, 0.1647, 0.8025], ["O", 0.071, 0.7598, 0.7394], ["Ca", 0.8443, 0.8906, 0.828], ["O", 0.157, 0.5569, 0.9144], ["O", 0.4199, 0.3931, 0.8682], ["O", 0.4041, 0.7643, 0.7421], ["O", 0.5232, 0.509, 0.5828], ["La", 0.1362, 0.0956, 0.6114], ["Ca", 0.1229, 0.4133, 0.8013], ["O", 0.147, 0.1962, 0.9102], ["Ca", 0.4928, 0.8295, 0.6097], ["Ca", 0.5108, 0.1713, 0.8002], ["Ca", 0.5224, 0.4256, 0.7659], ["Ca", 0.4388, 0.7152, 0.7827], ["O", 0.6931, 0.8674, 0.9121], ["O", 0.9626, 0.0235, 0.9636], ["O", 0.5117, 0.9592, 0.6427], ["O", 0.4277, 0.7736, 0.89], ["O", 0.187, 0.336, 0.6964], ["O", 0.8094, 0.5549, 0.9116], ["Ca", 0.2828, 0.2358, 0.7224], ["Ca", 0.2285, 0.9368, 0.8271], ["O", 0.4634, 0.2847, 0.6852], ["La", 0.8403, 0.2168, 0.8352], ["O", 0.9517, 0.5246, 0.8649], ["O", 0.3221, 0.2976, 0.6291], ["O", 0.7799, 0.3354, 0.6901], ["O", 0.6701, 0.3055, 0.5786], ["Ca", 0.4353, 0.4425, 0.8228], ["O", 0.4345, 0.4638, 0.7302], ["O", 0.7455, 0.8328, 0.7417], ["O", 0.4578, 0.0391, 0.8408], ["O", 0.9704, 0.9568, 0.5797], ["O", 0.7584, 0.6794, 0.8499], ["O", 0.9612, 0.8505, 0.9159], ["O", 0.8922, 0.6705, 0.5773], ["O", 0.7219, 0.1857, 0.7965], ["Ca", 0.9086, 0.0124, 0.8949], ["O", 0.195, 0.6783, 0.6952], ["O", 0.6297, 0.282, 0.6352], ["O", 0.4175, 0.1938, 0.7559], ["O", 0.7343, 0.1387, 0.7393], ["O", 0.8163, 0.6622, 0.685], ["O", 0.6561, 0.8536, 0.5802], ["Ca", 0.3477, 0.3408, 0.9314], ["La", 0.4829, 0.2112, 0.866], ["Ca", 0.127, 0.0118, 0.9401], ["Ca", 0.162, 0.1363, 0.7866], ["Ca", 0.5749, 0.1803, 0.9464], ["La", 0.0313, 0.3317, 0.9359], ["O", 0.1538, 0.2939, 0.5821], ["Ca", 0.0032, 0.7779, 0.6572], ["La", 0.3909, 0.7086, 0.9304], ["O", 0.017, 0.9828, 0.8591], ["La", 0.1885, 0.6005, 0.8662], ["La", 0.7286, 0.6898, 0.9331], ["O", 0.2213, 0.3665, 0.9634], ["O", 0.5365, 0.7072, 0.6916], ["O", 0.0677, 0.1137, 0.7442], ["Ca", 0.325, 0.4796, 0.6043], ["Ca", 0.505, 0.8725, 0.8315], ["O", 0.2994, 0.1851, 0.825], ["Ca", 0.4983, 0.3013, 0.6026], ["Ca", 0.3628, 0.4128, 0.6681], ["O", 0.7386, 0.996, 0.8546], ["O", 0.8465, 0.182, 0.9083], ["La", 0.1064, 0.7171, 0.6001], ["O", 0.4773, 0.5649, 0.9207]]}, "definitions": "The barrier for holes is the channel's valence edge less the insulator's, and that for electrons is the insulator's conduction edge less the channel's. By our own rule, the glass's valence edge passes over one filled level for every 20 anions, which in oxides usually puts it 0.2 to 0.7 eV under the highest, and with nitrogen can put it further. Its conduction edge passes over up to as many empty levels that are spread over fewer than ten atoms.", "run_times": ["r²SCAN and HSE06 on the channel's crystal (4 atoms): 11 s on 16 vCPUs (Intel Xeon).", "melt, quench and vibrations of the glass with PET-MAD, 6 runs (101 atoms): 1,682 to 1,901 s each on 4 vCPUs (AMD EPYC).", "r²SCAN relaxation of the glass in the DFT code, 6 runs (101 atoms): 127 to 411 s each on 16 vCPUs (AMD EPYC, Intel Xeon).", "levels of the glass in the DFT code, once with HSE06 and twice with dielectric-dependent PBE0, 6 runs (101 atoms): 355 to 409 s each on 16 vCPUs (AMD EPYC).", "melt and quench of the insulator on the channel with PET-MAD, 10 runs (291 atoms): 1,106 to 3,880 s each on 16 vCPUs (AMD EPYC).", "r²SCAN relaxation of the stack in the DFT code, 10 runs (381 atoms): 609 to 1,574 s each on 16 vCPUs (AMD EPYC, Intel Xeon)."]}